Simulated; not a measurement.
{"formula": "Nb3Au", "space_group": "Pm-3n", "property": "the elastic constants, and the bulk, shear and Young's moduli, in a hybrid", "method": {"name": "small strains in a hybrid, starting from the crystal as relaxed in HSEsol", "program": "dft", "run_in": "HSEsol", "in_general": "The crystal is strained slightly along each independent direction, in the hybrid that relaxed it and its own magnetic order. Each cell's atoms are relaxed on a coarse k-mesh, and r²SCAN's change of stress on a fine one corrects for that, except in a magnetic or correlated insulator, or where a strain nearly closes r²SCAN's gap. The moduli are Hill's means at 0 K. The DFT code relaxes the crystal and each strained cell's atoms, and gives the stresses. Our own scripts combine them and fit the constants.", "caveats": ["Those differ slightly, which adds to the error of any difference between the runs, and can by itself fail a check."]}, "caution": "Some of these results are doubtful; see the notes after them.", "structure": {"cell": {"a": 5.169}, "sites": [["Nb", "6c", 0.25, 0, 0.5], ["Au", "2a", 0, 0, 0]], "relaxed_in": "HSEsol", "starting_structure": "a measured one from the Crystallography Open Database"}, "values": {"bulk_modulus_in_GPa": 201, "shear_modulus_in_GPa": 77, "Young's_modulus_in_GPa": 204}, "notes_on_the_results": {"notes": ["The DFT code strained the relaxed crystal in HSEsol. Its largest moment is 0.25 μB. Its stresses are corrected for a coarse k-mesh by runs of r²SCAN. r²SCAN has next to no gap there, so that correction is rough.", "Elastic constants in GPa (atoms relaxed under strains of about 2%): C₁₁ = 370, C₁₂ = 117, C₄₄ = 54.4.", "A polycrystal, by Hill's mean: bulk modulus 201 GPa, shear modulus 76.8 GPa, Young's modulus 204 GPa, Poisson's ratio 0.33.", "With 125 k-points on the coarse mesh in place of 54, the bulk and shear moduli are 202 and 74.4 GPa, and single strains' stiffnesses move by up to 6%.", "Held at the hybrid's lattice and not its own, and with its atoms relaxed, r²SCAN gives a bulk modulus of 211 GPa and a shear modulus of 73.4 GPa."], "on_the_method": {"caveats": ["The DFT code strained the relaxed crystal in HSEsol. Its largest moment is 0.25 μB. Its stresses are corrected for a coarse k-mesh by runs of r²SCAN.", "r²SCAN has next to no gap there, so that correction is rough.", "With 125 k-points on the coarse mesh in place of 54, the bulk and shear moduli are 202 and 74.4 GPa, and single strains' stiffnesses move by up to 6%."]}}, "run_times": {"this_calculation": ["r²SCAN relaxation in a fixed cell for the elastic constants, 4 runs (8 atoms, 13×13×13 k-mesh, spin-polarised): from 15 s (1 step) to 9.9 min (3 steps) on 16 vCPUs, summing to 20 min.", "r²SCAN relaxation in a fixed cell for the elastic constants, with its SCF unconverged, 2 runs (8 atoms, 13×13×13 k-mesh, spin-polarised): 8.4 to 20 min each on 16 vCPUs (Intel Xeon).", "HSEsol relaxation in a fixed cell for the elastic constants, 3 runs (8 atoms, 54 k-points, spin-polarised): from 75 s (1 step) to 4.5 min (5 steps) on 16 vCPUs (Intel Xeon), summing to 9.8 min.", "r²SCAN single point for the elastic constants, 10 runs (8 atoms, spin-polarised): from 7 s (54 k-points) to 14 s (5×5×5 k-mesh) on 4 vCPUs (Intel Xeon), summing to 1.7 min.", "r²SCAN single point for the elastic constants, 3 runs (8 atoms, 13×13×13 k-mesh, spin-polarised): 31 s to 7.0 min each on 16 vCPUs (Intel Xeon), summing to 9.3 min.", "r²SCAN single point for the elastic constants, with its SCF unconverged, 2 runs (8 atoms, 13×13×13 k-mesh, spin-polarised): 4.2 to 9.6 min each on 16 vCPUs (AMD EPYC).", "HSEsol single point for the elastic constants, 2 runs (8 atoms, 5×5×5 k-mesh, spin-polarised): 5.6 to 8.4 min each on 16 vCPUs (Intel Xeon).", "Together these used 25 vCPU-hours."]}}